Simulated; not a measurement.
{"material": "Pt(111) on NiGe(111) (MnP structure)", "family": "metal films on ceramics with which they would react", "design": {"metal": "Pt(111)", "substrate": "NiGe(111)"}, "interface": "Pt(111) on NiGe(111) (MnP structure)", "metal_structure": "fcc", "model": "A clean film on a clean face, at 0 K. It is strained to a common cell with at least six of its atoms to a layer, and never to a smaller one or a multiple of that, even where the two lattices match, so it usually meets the face at many different sites. The work of adhesion is the work to part them, or twice the metal's surface energy if that is less. The contact angle follows from it by the Young–Dupré equation.", "method": "r²SCAN+rVV10 with PAW at 450 eV, in the DFT code. The learned potential PET-MAD searched for the face's reconstruction and the film's placing, and DFT relaxed the lowest that it found, with the ceramic's lower half held and the film's outer layers rigid. There is no dipole correction. The metal's surface energy is for the film's own strain, by r²SCAN+rVV10, with its own PAW datasets and a smooth cutoff centred on 570 eV. The crystal was strained in the plane as the film is, and its planes' spacing was relaxed. A slab of eight such planes, with one cell in the plane and so no room to reconstruct, was relaxed along its normal, and counted from that crystal. Left free, its planes had moved sideways by under 0.5 Å. With no strain that method gives 2.08 J/m², against 2.10 at 450 eV in the DFT code. Each material's crystal, the ceramic's surface energy and an insulator's band edges were calculated once beforehand, and aren't among this design's timed runs. The crystals and edges are from the DFT code, and a surface energy whose method isn't given above is from the DFT code.", "check_against_measurements": {"summary": "This method failed its check. On 45 pairs that would react, changes in the work of adhesion were 1.3 J/m² from those of liquid drops, mostly read at second hand, where 0.45 was allowed and predicting none gives 0.94. Under half of the large changes had the right sign. The drops' works were divided by 0.78, for temperature. A real drop lies on the products of its reaction, while this film lies on the unreacted crystal. The angle was not scored, and the height and any barrier are unchecked.", "properties": {}}, "caution": "Some of these results are doubtful; see the notes after them.", "work_of_adhesion_J_per_m2": 3.71, "work_to_part_J_per_m2": 3.71, "work_to_part_before_sides_relax_J_per_m2": 4.06, "work_to_part_by_PET_MAD_J_per_m2": 3.1, "given_back_as_sides_relax_J_per_m2": {"film": 0.13, "ceramic": 0.21}, "contact_angle_degrees": 53, "metal_surface_energy_J_per_m2": 2.32, "ceramic_surface_energy_mean_of_both_faces_J_per_m2": 1.65, "first_layer_above_highest_ceramic_atom_angstrom": 1.85, "first_layer_to_nearest_ceramic_atom": {"Pt–Ge": {"least_angstrom": 2.37, "mean_angstrom": 2.48, "film_atoms": 17, "film_atoms_near_the_least": 17, "near_means_within_angstrom": 0.35}, "Pt–Ni": {"least_angstrom": 2.59, "mean_angstrom": 3.02, "film_atoms": 17, "film_atoms_near_the_least": 10, "near_means_within_angstrom": 0.35}}, "in_the_top_angstrom_of_a_cell_of_the_bare_face": "3 Ge", "area_angstrom2": 122.4, "film_principal_strains": [0.042, 0.0355], "angle_as_laid_between_film_shortest_in_plane_bond_and_face_shortest_repeat_degrees": 7.6, "k_mesh": [3, 2, 1], "crystals": ["NiGe is indexed in Pnma, with a = 5.301 Å, b = 3.433 Å, c = 5.782 Å, as DFT relaxed it. It started from the Crystallography Open Database's entry 9008935, which PET-MAD relaxed first."], "structure_relaxed_by_PET_MAD": {"cell_angstrom": [[-8.182, 6.46, 0.0], [-10.765, -6.46, 0.0], [0.0, 0.0, 28.537]], "elements": ["Ge", "Ge", "Ge", "Ni", "Ni", "Ni", "Ge", "Ge", "Ge", "Ge", "Ge", "Ge", "Ni", "Ni", "Ni", "Ge", "Ge", "Ge", "Ni", "Ni", "Ni", "Ni", "Ni", "Ni", "Ge", "Ge", "Ge", "Ni", "Ni", "Ni", "Ge", "Ge", "Ge", "Ge", "Ge", "Ge", "Ni", "Ni", "Ni", "Ge", "Ge", "Ge", "Ni", "Ni", "Ni", "Ni", "Ni", "Ni", "Ge", "Ge", "Ge", "Ni", "Ni", "Ni", "Ge", "Ge", "Ge", "Ge", "Ge", "Ge", "Ni", "Ni", "Ni", "Ge", "Ge", "Ge", "Ni", "Ni", "Ni", "Ni", "Ni", "Ni", "Ge", "Ge", "Ge", "Ni", "Ni", "Ni", "Ge", "Ge", "Ge", "Ge", "Ge", "Ge", "Ni", "Ni", "Ni", "Ge", "Ge", "Ge", "Ni", "Ni", "Ni", "Ni", "Ni", "Ni", "Pt", "Pt", "Pt", "Pt", "Pt", "Pt", "Pt", "Pt", "Pt", "Pt", "Pt", "Pt", "Pt", "Pt", "Pt", "Pt", "Pt", "Pt", "Pt", "Pt", "Pt", "Pt", "Pt", "Pt", "Pt", "Pt", "Pt", "Pt", "Pt", "Pt", "Pt", "Pt", "Pt", "Pt", "Pt", "Pt", "Pt", "Pt", "Pt", "Pt", "Pt", "Pt", "Pt", "Pt", "Pt", "Pt", "Pt", "Pt", "Pt", "Pt", "Pt", "Pt", "Pt", "Pt", "Pt", "Pt", "Pt", "Pt", "Pt", "Pt", "Pt", "Pt", "Pt", "Pt", "Pt", "Pt", "Pt", "Pt"], "positions_angstrom": [[-12.132, 2.986, 5.5], [-5.816, 2.986, 5.5], [-10.265, -3.475, 5.5], [-5.622, -1.825, 5.874], [-7.488, 4.635, 5.874], [-11.937, -1.825, 5.874], [-4.12, -0.046, 5.765], [-16.751, -0.046, 5.765], [-10.436, -0.046, 5.765], [-9.678, 5.435, 5.924], [-14.127, -1.025, 5.924], [-7.812, -1.025, 5.924], [-12.694, 0.759, 6.163], [-6.379, 0.759, 6.163], [-10.828, -5.702, 6.163], [-8.301, 2.28, 6.201], [-12.75, -4.18, 6.201], [-14.616, 2.28, 6.201], [-10.525, 1.978, 6.999], [-4.21, 1.978, 6.999], [-8.659, -4.482, 6.999], [-3.294, -1.88, 7.229], [-15.925, -1.88, 7.229], [-9.61, -1.88, 7.229], [-5.588, -2.216, 8.124], [-7.454, 4.244, 8.124], [-11.903, -2.216, 8.124], [-1.098, -0.646, 8.326], [-13.729, -0.646, 8.326], [-7.413, -0.646, 8.326], [-12.296, 1.18, 8.425], [-5.98, 1.18, 8.425], [-10.429, -5.28, 8.425], [-9.702, 0.144, 8.519], [-3.387, 0.144, 8.519], [-16.018, 0.144, 8.519], [-8.284, 1.981, 8.674], [-12.733, -4.479, 8.674], [-14.599, 1.981, 8.674], [-10.09, 3.539, 8.74], [-14.54, -2.922, 8.74], [-8.224, -2.922, 8.74], [-12.357, 3.192, 9.642], [-6.042, 3.192, 9.642], [-10.491, -3.268, 9.642], [-5.157, -0.655, 9.914], [-17.788, -0.655, 9.914], [-11.472, -0.655, 9.914], [-9.274, 5.469, 10.669], [-13.685, -1.007, 10.681], [-7.382, -1.024, 10.675], [-9.237, 0.436, 10.807], [-2.946, 0.437, 10.804], [-15.551, 0.427, 10.775], [-7.89, 2.36, 10.95], [-12.297, -4.141, 10.967], [-14.156, 2.328, 10.965], [-11.346, 1.339, 11.449], [-5.043, 1.34, 11.484], [-9.508, -5.154, 11.452], [-10.154, 3.28, 11.062], [-14.574, -3.201, 11.048], [-8.266, -3.228, 11.069], [-4.053, -1.858, 11.584], [-16.591, -1.831, 11.52], [-10.313, -1.854, 11.568], [-8.13, 4.259, 12.314], [-12.568, -2.243, 12.371], [-6.311, -2.274, 12.4], [-7.033, 0.659, 12.355], [-11.488, -5.874, 12.415], [-13.284, 0.622, 12.394], [-9.65, 0.038, 14.454], [-3.432, 0.089, 14.357], [-16.103, -0.001, 14.386], [-11.548, 1.504, 13.992], [-5.29, 1.541, 14.033], [-9.69, -4.921, 13.924], [-10.288, 3.517, 14.388], [-14.673, -2.967, 14.201], [-8.26, -3.044, 14.11], [-13.716, 2.337, 14.167], [-7.424, 2.457, 13.946], [-11.85, -4.069, 14.064], [-4.383, -2.087, 13.975], [-6.126, 4.329, 13.829], [-10.538, -2.18, 13.946], [-6.451, -0.69, 14.252], [-8.089, 5.711, 14.245], [-12.511, -0.724, 14.228], [-10.43, 5.25, 12.849], [-14.807, -1.125, 12.846], [-8.518, -1.129, 12.832], [-9.351, 1.823, 12.932], [-13.734, -4.653, 12.888], [-7.354, -4.778, 12.881], [-22.5, -2.452, 16.417], [-25.386, -2.78, 16.078], [-17.495, 3.294, 16.292], [-15.692, 1.026, 16.478], [-18.594, 0.639, 16.347], [-21.372, 0.264, 16.5], [-24.153, -0.097, 16.279], [-26.986, -0.451, 16.269], [-30.029, -0.914, 16.305], [-20.316, 2.883, 16.398], [-23.193, 2.547, 16.402], [-26.02, 2.218, 16.309], [-20.711, -4.691, 16.247], [-23.639, -5.106, 16.303], [-22.116, 5.139, 16.155], [-16.788, -1.615, 16.39], [-19.651, -1.997, 16.263], [-20.936, -3.057, 18.587], [-23.849, -3.442, 18.577], [-26.663, -3.723, 18.566], [-14.095, 0.372, 18.584], [-17.004, 0.008, 18.635], [-19.831, -0.394, 18.626], [-22.744, -0.789, 18.626], [-25.563, -1.147, 18.555], [-28.42, -1.488, 18.549], [-18.728, 2.302, 18.607], [-21.634, 1.939, 18.64], [-24.516, 1.505, 18.588], [-27.358, 1.151, 18.559], [-22.022, -5.703, 18.568], [-20.532, 4.577, 18.587], [-23.388, 4.217, 18.595], [-18.093, -2.673, 18.595], [-19.396, -3.664, 20.771], [-22.258, -4.044, 20.771], [-25.12, -4.424, 20.771], [-12.582, -0.244, 20.771], [-15.444, -0.624, 20.771], [-18.307, -1.004, 20.771], [-21.169, -1.384, 20.771], [-24.031, -1.764, 20.771], [-26.893, -2.144, 20.771], [-17.218, 1.656, 20.771], [-20.08, 1.276, 20.771], [-22.942, 0.896, 20.771], [-25.804, 0.516, 20.771], [-28.667, 0.136, 20.771], [-18.991, 3.936, 20.771], [-21.853, 3.556, 20.771], [-24.715, 3.176, 20.771], [-22.486, -2.397, 23.037], [-25.348, -2.777, 23.037], [-17.446, 3.303, 23.037], [-15.673, 1.023, 23.037], [-18.535, 0.643, 23.037], [-21.397, 0.263, 23.037], [-24.259, -0.117, 23.037], [-27.122, -0.497, 23.037], [-29.984, -0.877, 23.037], [-20.308, 2.923, 23.037], [-23.17, 2.543, 23.037], [-26.032, 2.163, 23.037], [-20.713, -4.678, 23.037], [-23.575, -5.058, 23.037], [-22.081, 5.203, 23.037], [-16.762, -1.637, 23.037], [-19.624, -2.017, 23.037]]}, "structure_relaxed_by_DFT": {"cell_angstrom": [[-8.182, 6.46, 0.0], [-10.765, -6.46, 0.0], [0.0, 0.0, 28.537]], "elements": ["Ge", "Ge", "Ge", "Ni", "Ni", "Ni", "Ge", "Ge", "Ge", "Ge", "Ge", "Ge", "Ni", "Ni", "Ni", "Ge", "Ge", "Ge", "Ni", "Ni", "Ni", "Ni", "Ni", "Ni", "Ge", "Ge", "Ge", "Ni", "Ni", "Ni", "Ge", "Ge", "Ge", "Ge", "Ge", "Ge", "Ni", "Ni", "Ni", "Ge", "Ge", "Ge", "Ni", "Ni", "Ni", "Ni", "Ni", "Ni", "Ge", "Ge", "Ge", "Ni", "Ni", "Ni", "Ge", "Ge", "Ge", "Ge", "Ge", "Ge", "Ni", "Ni", "Ni", "Ge", "Ge", "Ge", "Ni", "Ni", "Ni", "Ni", "Ni", "Ni", "Ge", "Ge", "Ge", "Ni", "Ni", "Ni", "Ge", "Ge", "Ge", "Ge", "Ge", "Ge", "Ni", "Ni", "Ni", "Ge", "Ge", "Ge", "Ni", "Ni", "Ni", "Ni", "Ni", "Ni", "Pt", "Pt", "Pt", "Pt", "Pt", "Pt", "Pt", "Pt", "Pt", "Pt", "Pt", "Pt", "Pt", "Pt", "Pt", "Pt", "Pt", "Pt", "Pt", "Pt", "Pt", "Pt", "Pt", "Pt", "Pt", "Pt", "Pt", "Pt", "Pt", "Pt", "Pt", "Pt", "Pt", "Pt", "Pt", "Pt", "Pt", "Pt", "Pt", "Pt", "Pt", "Pt", "Pt", "Pt", "Pt", "Pt", "Pt", "Pt", "Pt", "Pt", "Pt", "Pt", "Pt", "Pt", "Pt", "Pt", "Pt", "Pt", "Pt", "Pt", "Pt", "Pt", "Pt", "Pt", "Pt", "Pt", "Pt", "Pt"], "positions_angstrom": [[-12.132, 2.986, 5.5], [-5.816, 2.986, 5.5], [-10.265, -3.475, 5.5], [-5.622, -1.825, 5.874], [-7.488, 4.635, 5.874], [-11.937, -1.825, 5.874], [-4.12, -0.046, 5.765], [-16.751, -0.046, 5.765], [-10.436, -0.046, 5.765], [-9.678, 5.435, 5.924], [-14.127, -1.025, 5.924], [-7.812, -1.025, 5.924], [-12.694, 0.759, 6.163], [-6.379, 0.759, 6.163], [-10.828, -5.702, 6.163], [-8.301, 2.28, 6.201], [-12.75, -4.18, 6.201], [-14.616, 2.28, 6.201], [-10.525, 1.978, 6.999], [-4.21, 1.978, 6.999], [-8.659, -4.482, 6.999], [-3.294, -1.88, 7.229], [-15.925, -1.88, 7.229], [-9.61, -1.88, 7.229], [-5.588, -2.216, 8.124], [-7.454, 4.244, 8.124], [-11.903, -2.216, 8.124], [-1.098, -0.646, 8.326], [-13.729, -0.646, 8.326], [-7.413, -0.646, 8.326], [-12.296, 1.18, 8.425], [-5.98, 1.18, 8.425], [-10.429, -5.28, 8.425], [-9.702, 0.144, 8.519], [-3.387, 0.144, 8.519], [-16.018, 0.144, 8.519], [-8.284, 1.981, 8.674], [-12.733, -4.479, 8.674], [-14.599, 1.981, 8.674], [-10.09, 3.539, 8.74], [-14.54, -2.922, 8.74], [-8.224, -2.922, 8.74], [-12.357, 3.192, 9.642], [-6.042, 3.192, 9.642], [-10.491, -3.268, 9.642], [-5.157, -0.655, 9.914], [-17.788, -0.655, 9.914], [-11.472, -0.655, 9.914], [-9.276, 5.458, 10.657], [-13.68, -1.012, 10.663], [-7.381, -1.032, 10.666], [-9.23, 0.431, 10.804], [-2.939, 0.424, 10.811], [-15.536, 0.421, 10.765], [-7.877, 2.352, 10.946], [-12.289, -4.148, 10.966], [-14.145, 2.326, 10.961], [-11.357, 1.339, 11.432], [-5.049, 1.347, 11.474], [-9.518, -5.153, 11.43], [-10.155, 3.278, 11.058], [-14.58, -3.189, 11.05], [-8.273, -3.228, 11.078], [-4.066, -1.861, 11.58], [-16.606, -1.838, 11.505], [-10.324, -1.859, 11.564], [-8.142, 4.246, 12.315], [-12.576, -2.245, 12.367], [-6.316, -2.279, 12.396], [-7.024, 0.648, 12.344], [-11.488, -5.89, 12.4], [-13.285, 0.606, 12.375], [-9.645, 0.054, 14.421], [-3.421, 0.099, 14.298], [-16.093, -0.005, 14.339], [-11.55, 1.521, 13.972], [-5.297, 1.574, 14.071], [-9.689, -4.922, 13.901], [-10.27, 3.509, 14.342], [-14.635, -2.944, 14.182], [-8.244, -3.036, 14.067], [-13.719, 2.36, 14.106], [-7.426, 2.464, 13.877], [-11.844, -4.055, 13.979], [-4.358, -2.09, 13.951], [-6.11, 4.326, 13.8], [-10.525, -2.174, 13.929], [-6.47, -0.698, 14.213], [-8.077, 5.71, 14.219], [-12.519, -0.701, 14.203], [-10.424, 5.23, 12.81], [-14.818, -1.142, 12.788], [-8.526, -1.129, 12.797], [-9.356, 1.831, 12.882], [-13.755, -4.626, 12.853], [-7.359, -4.774, 12.848], [-22.506, -2.49, 16.378], [-25.426, -2.804, 16.052], [-17.516, 3.266, 16.232], [-15.696, 1.006, 16.44], [-18.585, 0.64, 16.307], [-21.359, 0.229, 16.453], [-24.121, -0.148, 16.203], [-26.97, -0.448, 16.225], [-30.029, -0.946, 16.26], [-20.333, 2.853, 16.33], [-23.208, 2.509, 16.361], [-26.027, 2.207, 16.242], [-20.741, -4.712, 16.228], [-23.664, -5.118, 16.246], [-22.134, 5.118, 16.101], [-16.808, -1.636, 16.336], [-19.672, -2.012, 16.209], [-20.934, -3.074, 18.51], [-23.892, -3.461, 18.482], [-26.687, -3.733, 18.484], [-14.102, 0.328, 18.498], [-17.014, -0.008, 18.549], [-19.821, -0.422, 18.539], [-22.762, -0.801, 18.533], [-25.571, -1.158, 18.467], [-28.437, -1.489, 18.454], [-18.736, 2.29, 18.512], [-21.634, 1.931, 18.548], [-24.512, 1.481, 18.498], [-27.36, 1.144, 18.474], [-22.044, -5.698, 18.482], [-20.53, 4.574, 18.495], [-23.38, 4.202, 18.5], [-18.096, -2.684, 18.504], [-19.405, -3.676, 20.649], [-22.267, -4.056, 20.649], [-25.13, -4.436, 20.649], [-12.592, -0.256, 20.649], [-15.454, -0.636, 20.649], [-18.316, -1.016, 20.649], [-21.178, -1.396, 20.649], [-24.041, -1.776, 20.649], [-26.903, -2.156, 20.649], [-17.227, 1.644, 20.649], [-20.089, 1.264, 20.649], [-22.952, 0.884, 20.649], [-25.814, 0.504, 20.649], [-28.676, 0.124, 20.649], [-19.0, 3.924, 20.649], [-21.863, 3.544, 20.649], [-24.725, 3.164, 20.649], [-22.495, -2.409, 22.916], [-25.358, -2.789, 22.916], [-17.455, 3.291, 22.916], [-15.682, 1.011, 22.916], [-18.544, 0.631, 22.916], [-21.406, 0.251, 22.916], [-24.269, -0.129, 22.916], [-27.131, -0.509, 22.916], [-29.993, -0.889, 22.916], [-20.318, 2.911, 22.916], [-23.18, 2.531, 22.916], [-26.042, 2.151, 22.916], [-20.722, -4.689, 22.916], [-23.584, -5.069, 22.916], [-22.091, 5.191, 22.916], [-16.771, -1.649, 22.916], [-19.633, -2.029, 22.916]]}, "notes_on_the_results": {"warnings": ["The ceramic itself would cleave for less than the work of adhesion, at 3.30 J/m².", "To fit the cell, the film's area is enlarged by over 5%. The metal's surface energy is that strained film's. The comparison with measurements used unstrained ones, so it doesn't test this one.", "The work to part, the contact angle and any cap on the work of adhesion are the strained film's too. A thick film or a drop would shed the strain, and its values would need a less strained cell.", "By PET-MAD's energies of known phases, these two would react, by 0.17 eV an atom. This is their contact before any new phase has grown."]}, "run_times": ["search of a film's placings with PET-MAD (164 atoms): 163 s on 16 vCPUs (AMD EPYC).", "r²SCAN+rVV10 relaxation of a slab, 5 runs (68 to 164 atoms): 65 to 1,606 s each on 16 vCPUs (AMD EPYC, Intel Xeon).", "r²SCAN+rVV10 relaxation of a metal's crystal and slab, 4 runs (8 atoms): 28 to 96 s each on 16 vCPUs (AMD EPYC, Intel Xeon)."]}